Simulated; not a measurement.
{"molecule": "SiCl2(NH2)2", "what": "The cross section and rate for the ionisation of diaminodichlorosilane by electrons, with its polarisability, in the gas", "formula": "H4Cl2N2Si", "ligands": {"NH2": "amido"}, "about": "Each species is calculated as one molecule in vacuum, in its lowest form found. Molecules are chosen to fill series, and some have never been made.", "series": ["The ions of MCl2(NH2)2, in the gas", "The ions of Si(NH2)2X2, in the gas", "The ions of SiCl2X2, in the gas", "The ions of SiClₙ(NH2)2, in the gas", "The ions of SiCl₄₋ₙ(NH2)ₙ, in the gas", "The ions of SiCl2(NH2)ₙ, in the gas"], "method": {"structure": "The lowest form found of the neutral, a singlet, from starts that the learned potential OrbMol-v2 proposed. It was relaxed in ωB97X-D3(BJ), in PySCF.", "cross_section": "The binary-encounter-Bethe (BEB) model of Kim and Rudd (Phys. Rev. A 50, 3954), a formula with no fitted constant, on the binding and kinetic energies of Hartree–Fock orbitals from PySCF 2.15.1. Those are in def2-TZVP. The level with the largest share (95%) of the orbital that ωB97X-D3(BJ)'s ion lacks is moved to ωB97M-V's vertical ionisation energy, as is any that lies above that, and the others keep Hartree–Fock's energies, which are often too deep. The rates depend strongly on those levels, so they're rougher than the peak. It's the total over all the ions that a collision gives, but leaves out excitation followed by autoionisation. Orbitals of like energies are listed together. Atoms beyond Ne have that basis uncontracted, and SBKJC core potentials, after Huo and Kim (Chem. Phys. Lett. 319, 576). Ionisation from those cores is left out.", "on_G₀W₀'s_levels": "The same sum, on ωB97X-D3(BJ)'s orbitals in that basis, with their binding energies from PySCF's G₀W₀ (density-fitted, by analytic continuation), and with no level moved. Each estimates a band of the photoelectron spectrum, without spin–orbit coupling, though beyond about 20 eV a real band often breaks up into satellites. Levels that DFT puts deeper than 40 eV only keep DFT's energies, and are marked so. A level's make-up is Löwdin's, in the free atoms' orbitals.", "dipole_and_polarisability": "ωB97M-V without its VV10 term, in PySCF, with all electrons in x2c-TZVPPall and diffuse functions. The polarisability is the electronic part alone, from the dipole in small static fields."}, "checks_against_measurements": ["On 13 measured peak cross sections of main-group molecules (etchants, CO2 and halides of Si, Ga, Ge and Sn), BEB on Hartree–Fock's levels is off by a mean of 1.54 Å² (20.6%), and it misses the limits that were set beforehand (20% in values, 50% in their differences, and 85% of those with the right sign). Its mean signed error is -9.8%, and its largest is 3.71 Å². Its differences between related molecules are 38% off, and 10 of the 11 that are clearly not zero have the right sign. On those 13, BEB on G₀W₀'s levels is off by 22.7%, and misses the limits too. On 7 more (alcohols, oxides of nitrogen and C2H2), which are too few to judge, the two are off by 12.5% and 20.6%, or 16.1% and 19.5% with a rough value for SiMe4.", "The rates, and the cross sections away from the peak, aren't checked.", "On 240 measured photoelectron bands up to 20 eV, of 50 small closed-shell molecules with no metal (matched in order), G₀W₀ is off by a mean of 0.24 eV (1.6%) and at most 1.0 eV, which passes the limit of 3% that was set beforehand. On 58 measured first bands of closed shells, many with heavy atoms, G₀W₀ is off by a mean of 0.15 eV (1.3%) and at most 0.5 eV, which passes the limit of 3% that was set beforehand. Radicals' aren't checked.", "On 16 measured polarisabilities (of hydrides, halides, three metallocenes and OsO4), ωB97M-V is off by a mean of 0.31 Å³ (3.6%), which passes the limit of 6% that was set beforehand, as do its trends. It had no case like this one, so this counts as unchecked."], "vertical_ionisation_energy_eV": {"ωB97M-V": 10.37, "PBE0-D3(BJ)": 9.95, "r²SCAN-D4": 9.64, "B2GP-PLYP-D3(BJ)": 10.29, "CCSD(T)": 10.51}, "Hartree–Fock_orbitals_[binding_eV,kinetic_eV,electrons]": [[11.5, 36.9, 2, "moved to the ionisation energy"], [11.7, 38.1, 2], [12.2, 26.1, 2], [12.8, 25.6, 2], [13.0, 26.5, 2], [13.1, 23.4, 2], [14.8, 24.0, 2], [15.6, 26.5, 2], [16.4, 38.2, 2], [18.5, 34.0, 4], [19.7, 27.6, 2], [29.4, 15.0, 2], [29.9, 18.9, 2], [31.1, 50.0, 2], [32.1, 41.3, 2], [423.2, 601.8, 4]], "BEB_cross_section_Å²": {"12 eV": 0.207, "15 eV": 1.53, "20 eV": 4.52, "30 eV": 8.94, "50 eV": 12.7, "70 eV": 13.5, "100 eV": 13.2, "200 eV": 10.4, "500 eV": 6.05, "1000 eV": 3.65}, "its_peak": {"eV": 74, "Å²": 13.5}, "BEB_rate_coefficient_for_Maxwellian_electrons_m³_per_s": {"kT = 2 eV": {"value": 2.2e-16, "with_the_methods'_highest_and_lowest_ionisation_energies": [2.1e-16, 2.7e-16]}, "kT = 3 eV": {"value": 2.1e-15, "with_the_methods'_highest_and_lowest_ionisation_energies": [2.1e-15, 2.4e-15]}, "kT = 5 eV": {"value": 1.6e-14, "with_the_methods'_highest_and_lowest_ionisation_energies": [1.6e-14, 1.7e-14]}, "kT = 10 eV": {"value": 8.8e-14, "with_the_methods'_highest_and_lowest_ionisation_energies": [8.8e-14, 9.1e-14]}}, "on_G₀W₀'s_levels": {"G₀W₀_levels_[binding_eV,kinetic_eV,electrons,make-up]": [[10.7, 39.2, 4, "75% N 2p, 22% Cl 3p"], [11.6, 25.9, 2, "91% Cl 3p"], [12.0, 25.1, 2, "87% Cl 3p"], [12.3, 27.0, 2, "79% Cl 3p"], [12.4, 23.7, 2, "93% Cl 3p"], [14.0, 23.9, 2, "70% Cl 3p"], [14.7, 27.2, 2, "53% Cl 3p, 23% N 2p"], [15.2, 38.5, 2, "69% N 2p"], [17.5, 34.4, 4, "64% N 2p, 28% H 1s"], [18.3, 27.0, 2, "49% N 2p"], [24.9, 15.3, 2, "85% Cl 3s"], [25.4, 21.8, 2, "67% Cl 3s"], [27.2, 50.8, 2, "62% N 2s, 25% H 1s"], [27.8, 38.9, 2, "48% N 2s, 20% H 1s"], [391.9, 601.3, 4, "100% N 1s", "DFT's"]], "BEB_cross_section_Å²": {"12 eV": 0.305, "15 eV": 2.07, "20 eV": 5.5, "30 eV": 10.4, "50 eV": 14.3, "70 eV": 15.0, "100 eV": 14.5, "200 eV": 11.4, "500 eV": 6.57, "1000 eV": 3.95}, "its_peak": {"eV": 72, "Å²": 15.0}, "BEB_rate_coefficient_for_Maxwellian_electrons_m³_per_s": {"kT = 2 eV": 2.9e-16, "kT = 3 eV": 2.7e-15, "kT = 5 eV": 1.9e-14, "kT = 10 eV": 1e-13}, "agreement": "Its first level, at 10.60 eV, is 2% above ωB97M-V's vertical ionisation energy. Its peak is 11% above that on Hartree–Fock's levels, and its rate at kT = 3 eV is 28% above theirs."}, "in_ωB97M-V": {"dipole_moment_D": 2.29, "mean_polarisability_Å³": 10.2}, "atoms_in_ωB97X-D3(BJ)_Å": "Si 0.000 0.000 0.000; Cl 1.493 0.671 -1.239; Cl -1.527 1.358 -0.195; N 0.721 -0.107 1.526; H 0.186 -0.427 2.318; H 1.467 0.517 1.787; N -0.694 -1.491 -0.397; H -0.139 -2.331 -0.369; H -1.449 -1.545 -1.061", "run_times": ["ωB97X-D3(BJ) relaxations of a neutral species, with its vibrations, and its single points in four functionals and with spin–orbit coupling, and its ions at that structure, its Hartree–Fock orbitals and its dipole in small fields, in PySCF (9 atoms): 490 s on 4 vCPUs (AMD EPYC).", "ωB97X-D3(BJ) single points of a neutral and its cation, with the neutral's Hartree–Fock orbitals and G0W0 levels, in PySCF (9 atoms): 74 s on 4 vCPUs (AMD EPYC)."]}